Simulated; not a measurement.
{"formula": "Y2ScZrAs4", "space_group": "P2/m", "property": "plasma frequency and Fermi velocity", "method": {"name": "r²SCAN", "program": "The DFT code and BoltzTraP2 26.3.1", "known_error": "In our tests on 28 metals, its plasma frequencies missed the measured ones by 13% in the median and were mostly too high, most of all in the magnets Fe and FeSn, at 1.7 and 2.6 times the measured."}, "notes": ["BoltzTraP2 interpolated the bands from 330 irreducible k-points. The sums over the Fermi surface are at 300 K, without spin–orbit coupling. The plasma frequency is Drude's, unscreened. All electrons are taken to have one mean free path λ, which isn't calculated. Correlations that make electrons heavier are left out."], "values": {"plasma_frequency_eV": 3.98, "rms_fermi_velocity_1e5_m_per_s": 7.81, "resistivity_times_mean_free_path_1e-16_ohm_m2": 24.5, "lowest_plasma_frequency_eV": 3.88, "highest_plasma_frequency_eV": 4.08, "resistivity_times_mean_free_path_along_best_axis_1e-16_ohm_m2": 23.6, "resistivity_times_mean_free_path_along_worst_axis_1e-16_ohm_m2": 25.3}, "structure": {"cell": {"a": 6.895, "b": 3.979, "c": 6.907, "beta": 109.34}, "sites": [["Y", "1a", 0, 0, 0], ["Y", "1e", 0.5, 0.5, 0], ["Sc", "1f", 0, 0.5, 0.5], ["Zr", "1g", 0.5, 0, 0.5], ["As", "2m", 0.2451, 0, 0.7346], ["As", "2n", 0.2548, 0.5, 0.2648]], "relaxed_in": "r²SCAN", "starting_structure": "a calculated one from the Alexandria database"}, "ground_state": {"method": "r²SCAN", "program": "dft", "energy_above_hull_meV_per_atom": 11, "magnetic_order": "none"}, "notes_on_the_results": {"notes": ["The plasma frequency is 4.08 eV along b, 3.97 at 11° from [10−1] and 3.88 at 11° from [101], with a root mean square of 3.98. On their own k-mesh, these sums have 0.22 states per eV and atom at the Fermi level.", "The resistivity times λ is 23.6 × 10⁻¹⁶ Ω m² along b, 24.8 at 11° from the normal to the ab plane and 25.3 at 11° from a, with a harmonic mean of 24.5."]}, "run_times": {"this_property": ["r²SCAN single point with band energies, 3 runs (8 atoms, 250 k-points): from 7 s (bands at 113 k-points) to 16 s (bands at 320 k-points) on 16 vCPUs (AMD EPYC), summing to 36 s.", "BoltzTraP2, band interpolation and Boltzmann transport, 2 runs (8 atoms, 5 bands): 5 s (330 irreducible k-points) and 6 s (113 irreducible k-points) on 4 vCPUs (AMD EPYC).", "Together these used 10 vCPU-minutes."]}}